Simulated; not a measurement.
{"formula": "LiBaB9O15", "space_group": "R-3c", "property": "relaxed structure and ground state", "method": {"name": "r²SCAN+D3", "program": "dft", "in_general": "The crystal is relaxed with density functional theory in a plane-wave PAW code, using r²SCAN+D3, with spin. That is r²SCAN, a meta-GGA functional, with the D3(BJ) correction for dispersion forces. DFT starts from a learned potential's guess (PET-MAD or PET-OMat) where that lies near the starting structure, and from the starting structure too where the guess goes far. A few collinear magnetic orders are tried wherever a moment survives, and the relaxation keeps the starting symmetry unless such an order lowers it. All this is at 0 K, for perfectly ordered crystals, without zero-point energy, spin–orbit coupling or a Hubbard U. D3 adds an attraction between pairs of atoms, whose strength goes by their elements and their numbers of neighbours. It is used with Becke–Johnson damping and without its three-body term. D4 has one, but its pair terms differ too, since they depend on charges and have other fitted numbers. In the binding between layers, chains or molecules, that difference outweighed the triples in about half of 38 crystals that we compared. For some elements the pairs' strength can change abruptly with the number of neighbours, which put steps of up to 75 meV per atom in the energies of their measured crystals as we scaled the cells. Such steps turned up with Cr, Mn, Fe, Co, Ni, Ge, Mo, Tc, Ru, Pd, In, Sn, W, Re, Tl and Pb, though seldom with some of them."}, "structure": {"cell": {"a": 10.973, "c": 17.022}, "sites": [["Li", "6a", 0, 0, 0.25], ["Ba", "6b", 0, 0, 0], ["B", "18e", 0.4308, 0, 0.25], ["B", "36f", 0.0645, 0.2679, 0.1884], ["O", "18e", 0.1719, 0, 0.25], ["O", "36f", 0.0154, 0.2691, 0.973], ["O", "36f", 0.1069, 0.5518, 0.7931]], "relaxed_in": "r²SCAN+D3", "starting_structure": "a measured one from the Crystallography Open Database", "before_relaxation": {"space_group": "R-3c", "cell": {"a": 10.964, "c": 17.033}, "sites": [["Li", "6a", 0, 0, 0.25], ["Ba", "6b", 0, 0, 0], ["B", "18e", 0.4306, 0, 0.25], ["B", "36f", 0.0646, 0.268, 0.1887], ["O", "18e", 0.1716, 0, 0.25], ["O", "36f", 0.016, 0.2688, 0.9725], ["O", "36f", 0.1067, 0.5514, 0.7933]]}}, "values": {"volume_Å3_per_atom": 11.38, "density_g_per_cm3": 2.7, "formation_energy_eV_per_atom": -2.714, "band_gap_eV": 6.26, "least_direct_gap_eV": 6.26, "magnetic_order": "none"}, "measured": ["The calculation began from the structure of COD 4336051 (Wu et al., Inorganic Chemistry, 2013, doi:10.1021/ic4015465)."], "notes_on_the_results": {"notes": ["Relaxed LiBaB₉O₁₅: space group R-3c, 52 atoms in the primitive cell, 11.38 Å³ per atom, 2.70 g/cm³", "Neighbours: Li has 3 O at 1.89 Å [LiO₃ trigonal plane]. Ba has 12 O (6 at 2.91 and 6 at 3.04 Å). B1 has 4 O (2 at 1.46 and 2 at 1.47 Å). B2 has 3 O (2 at 1.35 and 1 at 1.40 Å). O1 has 2 B at 1.40 Å (120° apart) and 1 Li at 1.89 Å. O2 and O3 have 2 B at 1.35 to 1.47 Å (119 to 122° apart) and 1 Ba at 2.91 to 3.04 Å.", "Formation energy: −2.714 eV per atom, from bcc Li (space group Im-3m), bcc Ba (space group Im-3m), α-rhombohedral B (space group R-3m) and O₂ molecules.", "Magnetism: no moments survive from a start with parallel spins.", "Band gap (r²SCAN+D3): 6.26 eV, direct, at Γ."]}, "run_times": {"this_calculation": ["The learned potential PET-MAD, first guess at the structure, which DFT may not use (52 atoms): 15 s on 4 vCPUs (AMD EPYC).", "r²SCAN+D3 single point, 2 runs (52 atoms): 10 s (80 k-points) and 41 s (3×3×3 k-mesh, spin-polarised) on 16 vCPUs.", "r²SCAN+D3 relaxation (52 atoms, 3×3×3 k-mesh, 6 steps): 10 s on 16 vCPUs (AMD EPYC).", "r²SCAN+D3 single point with band energies, 2 runs (52 atoms, 3×3×3 k-mesh): 6 s (bands at 3 k-points) and 11 s (bands at 27 k-points) on 16 vCPUs (AMD EPYC).", "s-dftd3, D3 dispersion energies at several volumes (52 atoms): 1 s on 4 vCPUs (AMD EPYC).", "Together these used 22 vCPU-minutes."]}}